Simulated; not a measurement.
{"formula": "FeBe2", "space_group": "P6_3/mmc", "property": "magnetic moments under pressure", "method": {"name": "r²SCAN, from cells of slightly less and more volume with the shape and atoms relaxed, at 0 K", "program": "dft", "known_error": "In our tests of r²SCAN on three strongly magnetic metals, the net moment's fall with pressure was within 12% of the measured one in two of them, but three times too small in YFe₂, and in 29 crystals whose d ln m/d ln V was 1 or more, another meta-GGA found no magnetic order in half, and typically differed by a factor of two in the rest."}, "notes": ["The remaining notes are on the crystal's structure and ground state.", "r²SCAN can give a metal moments that are too large, or that the real one lacks, and can choose the wrong order."], "values": {"log_moment_slope_with_log_volume": 0.87, "hydrostatic_bulk_modulus_GPa": 154}, "structure": {"cell": {"a": 4.191, "c": 6.798}, "sites": [["Fe", "4f", "1/3", "2/3", 0.0616], ["Be", "2a", 0, 0, 0], ["Be", "6h", 0.8296, 0.6592, 0.25]], "relaxed_in": "r²SCAN", "starting_structure": "a measured one from the Crystallography Open Database"}, "ground_state": {"method": "r²SCAN", "program": "dft", "energy_above_hull_meV_per_atom": 0, "magnetic_order": "ferromagnetic"}, "notes_on_the_results": {"notes": ["With 2% less and more volume (steps of 0.02 in ln V), and the shape and atoms relaxed, in the same magnetic order, the pressure changes by +3.21 and −2.96 GPa, which is a bulk modulus of 154 GPa. Each 1% of volume changes a by 0.34% and c by 0.32%.", "The integral of the spin density's size, which is 0.91 μB per atom, changes by −1.76% when squeezed and by +1.74% when stretched, so d ln m/d ln V is 0.87. The net moment changes by −0.031 and +0.031 μB per formula unit."]}, "run_times": {"this_property": ["r²SCAN relaxation in a fixed cell, 5 runs (12 atoms, 1,152 k-points, spin-polarised): from 13 s (3 steps) to 20 s (4 steps) on 16 vCPUs (AMD EPYC), summing to 79 s."]}}